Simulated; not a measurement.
{"formula": "Ca3CoRhO6", "space_group": "C2/c", "property": "refractive index and optical absorption", "method": {"name": "r²SCAN+U by independent particles, moved to HSE06's gap, without excitons, local fields, phonons or spin–orbit coupling", "program": "dft", "known_error": "We have no test on magnets, and in our tests on 54 other crystals with direct gaps over 1.2 eV, it missed the refractive index measured below the gap by 3% on average."}, "notes": ["The onsets share the error of HSE06's gap. In our tests on 44 magnetic insulators of 3d metals, HSE06 missed the measured gap, mostly an edge of absorption, by 0.7 eV on average, and was usually too wide.", "The remaining notes are on the crystal's structure and ground state.", "r²SCAN+U can choose the wrong magnetic order, or give one to a crystal that really has none."], "caution": "Some of these results are doubtful; see the notes after them.", "structure": {"cell": {"a": 8.868, "b": 9.148, "c": 6.443, "beta": 92.6}, "sites": [["Ca", "4e", 0, 0.1182, 0.25], ["Ca", "8f", 0.1812, 0.4345, 0.3879], ["Co", "4e", 0, 0.7602, 0.25], ["Rh", "4c", 0.25, 0.25, 0], ["O", "8f", 0.0602, 0.3538, 0.0512], ["O", "8f", 0.1229, 0.0784, 0.9117], ["O", "8f", 0.222, 0.3139, 0.7037]], "relaxed_in": "r²SCAN+U (U = 2.3 eV on Co)", "starting_structure": "a calculated one from the Materials Project"}, "values": {"refractive_index_at_long_wavelengths": 2.31, "electronic_permittivity": 5.32, "refractive_index_at_589_nm": 2.31, "refractive_index_at_589_nm_by_polarisation": {"at 37° from c": 1.83, "along b": 1.94, "at 40° from a": 2.99}, "birefringence_at_long_wavelengths": 0.327, "birefringence_at_589_nm": 1.154, "abbe_number": null, "onset_of_direct_absorption_at_1_per_μm_eV": 1.63, "onset_above_band_gap_eV": 0.1, "onset_of_direct_absorption_at_10_per_μm_eV": 1.71, "direct_absorption_at_589_nm_per_μm": 4.4, "efficiency_of_an_ideal_solar_cell_0.5_μm_thick_by_direct_absorption_percent": 28.1}, "ground_state": {"method": "r²SCAN+U", "program": "dft", "energy_above_hull_meV_per_atom": 20, "magnetic_order": "antiferromagnetic"}, "notes_on_the_results": {"notes": ["Every transition is moved up by 1.27 eV, which makes the least direct gap 1.53 eV, as in HSE06. That is also its band gap.", "The transition across r²SCAN+U's least direct gap is forbidden or nearly so: its Kane energy 2|p|²/m is under 0.01 eV. No transition at that point up to 3.0 eV higher has a mean Kane energy of 1 eV.", "The polarisations' onsets lie close together: their spread, from where one reaches 1 per μm to where all do, is 0.04 eV.", "Up to 9 eV, the mean ε₂, smoothed by 0.1 eV, has 6 peaks, of which the lowest in energy and the most prominent are 3.3 at 1.8 eV, 3.0 at 2.5 eV, 5.9 at 6.4 eV and 5.6 at 7.7 eV.", "Light of 589 nm lies above the direct gap, so the index there is the real part of a complex one, which we haven't tested and which can change fast with the wavelength. The mean index doesn't rise from 656 nm to 486, where it is 2.10 and 1.99, so it has no Abbe number.", "Sunlight (AM1.5G) offers 27.9 mA/cm² above the band gap of 1.53 eV, of which a film 500 nm thick on a mirror, with no reflection at its front, absorbs 24.8. With only the radiative loss of a perfect absorber with that gap, a film's efficiency would be 28.1%. That is as uncertain as the absorption near the edge.", "The shift exceeds the gap that it corrects, so the strength of the absorption near the edge is uncertain. Where that absorption is strong, the index is uncertain too, even at long wavelengths. In a magnet one shift for all transitions is crude, and those within an ion's own shell, which colour many such crystals, are missing.", "HSE06 can hold up moments and open a false gap in a compound of a 4d or 5d metal that is really a metal, as many ruthenates and molybdates are.", "The remaining notes are on the crystal's structure and ground state.", "The crystal has moments on Rh, which has no U, and in our tests on such compounds so narrow a gap in r²SCAN+U was typically a seventh of HSE06's.", "The ground state leaves out spin–orbit coupling, which is strong on Rh, and can change or remove the moments, and with them the order and any gap."]}, "run_times": {"this_property": ["HSE06 single point with band energies (44 atoms, 16 k-points, bands at 6 k-points, spin-polarised): 1.9 min on 32 vCPUs (AMD EPYC).", "r²SCAN+U single point with independent-particle optics (44 atoms, 72 k-points, 418 bands, k·p interpolation between the k-points, spin-polarised): 4.8 min on 16 vCPUs (AMD EPYC).", "r²SCAN+U single point with independent-particle optics (44 atoms, 72 k-points, 1 k-point for the optics, 150 empty bands, spin-polarised): 2.0 min on 16 vCPUs (AMD EPYC).", "Together these used 2.8 vCPU-hours."]}}